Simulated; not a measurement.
{"formula": "W3MoSe4S4", "space_group": "P3m1", "property": "phonon spectrum", "method": {"name": "harmonic phonons by finite displacements in r²SCAN+rVV10", "program": "The DFT code for the forces and phonopy 4.13 for the interpolation, with our own scripts for the force constants and sums", "known_error": "In our tests of r²SCAN on insulators without moments, the highest optical frequency at Γ, without any longitudinal shift, was typically 1.3% from the measured one (91 crystals) and the entropy at 298 K 1.2% (62), with nine in ten within about 6 and 4%, but one soft polar mode was 30% too low."}, "notes": ["The force constants are from frozen waves at 8 distinct wavevectors, on a superlattice that is at least 12 Å across.", "The LO–TO splitting is from Born charges and ε∞ found by perturbation theory with r²SCAN.", "The sums over the modes are given whether or not the crystal survives to each temperature, and leave out anharmonicity and thermal expansion.", "An instability between the calculated wavevectors could be missed, as could a weak one to a uniform strain.", "The Debye temperature is that of a Debye spectrum with the same mean frequency, and can lie far from the usual one, which rests on the sound waves.", "The dispersion's lines are in the reciprocal axes of the conventional cell, and run from Γ up to the wave that doubles the primitive cell. A point with * is interpolated, which is least sure for the lowest branches, and can make a real mode imaginary. At ζ = 0 the longitudinal modes have their shift for that direction.", "The values leave out spin–orbit coupling.", "The remaining notes are on the crystal's structure and ground state.", "With spin–orbit coupling a gap in r²SCAN+rVV10 is usually too narrow, so it needn't be nearer the real one than the gap without."], "caution": "Some of these results are doubtful; see the notes after them.", "structure": {"cell": {"a": 3.232, "c": 25.643}, "sites": [["W", "1a", 0, 0, 0], ["W", "1a", 0, 0, 0.4918], ["W", "1b", "1/3", "2/3", 0.2501], ["Mo", "1b", "1/3", "2/3", 0.7416], ["Se", "1a", 0, 0, 0.6759], ["Se", "1a", 0, 0, 0.8072], ["Se", "1b", "1/3", "2/3", 0.0659], ["Se", "1b", "1/3", "2/3", 0.9341], ["S", "1a", 0, 0, 0.1899], ["S", "1a", 0, 0, 0.3102], ["S", "1b", "1/3", "2/3", 0.4316], ["S", "1b", "1/3", "2/3", 0.5519]], "relaxed_in": "r²SCAN+rVV10", "starting_structure": "a calculated one from the Alexandria database"}, "values": {"has_imaginary_modes": null, "highest_frequency_cm-1": 431, "optical_frequencies_at_gamma_cm-1": [16, 16, 18, 18, 24, 24, 28, 31, 42, 172, 172, 177, 177, 247, 252, 252, 255, 290, 290, 291, 291, 293, 293, 315, 346, 346, 346, 346, 360, 418, 421, 428, 431], "frequencies_at_zone_boundary_cm-1": {"A": [9, 9, 10, 10, 15, 16, 22, 22, 23, 23, 37, 40, 172, 172, 177, 177, 247, 252, 252, 255, 290, 290, 291, 291, 293, 293, 315, 346, 346, 346, 346, 361, 418, 421, 429, 431], "M": [105, 116, 127, 128, 132, 132, 139, 141, 147, 163, 170, 171, 190, 199, 213, 221, 233, 241, 248, 268, 271, 291, 306, 308, 313, 315, 330, 331, 336, 339, 360, 361, 363, 364, 404, 404], "L": [105, 116, 127, 128, 132, 132, 139, 141, 147, 163, 170, 171, 190, 199, 213, 221, 233, 241, 248, 268, 271, 291, 306, 308, 313, 315, 330, 331, 336, 339, 360, 361, 363, 364, 404, 404]}, "dispersion_cm-1": {"(ζ, 0, 0)": {"ζ = 0": [0, 0, 0, 16, 16, 18, 18, 24, 24, 28, 31, 42, 172, 172, 177, 177, 247, 252, 252, 255, 290, 290, 291, 291, 293, 294, 315, 346, 346, 346, 346, 360, 418, 421, 428, 431], "ζ = 1/4": [71, 77, 81, 81, 82, 89, 92, 94, 120, 136, 137, 139, 182, 190, 207, 215, 227, 229, 251, 271, 287, 295, 303, 304, 304, 327, 328, 335, 339, 339, 348, 349, 385, 387, 409, 412], "ζ = 1/2": [105, 116, 127, 128, 132, 132, 139, 141, 147, 163, 170, 171, 190, 199, 213, 221, 233, 241, 248, 268, 271, 291, 306, 308, 313, 315, 330, 331, 336, 339, 360, 361, 363, 364, 404, 404]}, "(ζ, ζ, 0)": {"ζ = 0": [0, 0, 0, 16, 16, 18, 18, 24, 24, 28, 31, 42, 172, 172, 177, 177, 247, 252, 252, 255, 290, 290, 291, 291, 293, 294, 315, 346, 346, 346, 346, 360, 418, 421, 428, 431], "ζ = 1/3*": [107, 131, 136, 141, 141, 148, 148, 150, 152, 172, 177, 178, 204, 212, 216, 217, 224, 227, 259, 262, 263, 285, 300, 315, 327, 327, 341, 342, 345, 345, 347, 348, 349, 350, 393, 393], "ζ = 1/2": [105, 116, 127, 128, 132, 132, 139, 141, 147, 163, 170, 171, 190, 199, 213, 221, 233, 241, 248, 268, 271, 291, 306, 308, 313, 315, 330, 331, 336, 339, 360, 361, 363, 364, 404, 404]}, "(0, 0, ζ)": {"ζ = 0": [0, 0, 0, 16, 16, 18, 18, 24, 24, 28, 31, 42, 172, 172, 177, 177, 247, 252, 252, 255, 290, 290, 291, 291, 293, 293, 315, 346, 346, 346, 346, 361, 418, 421, 429, 431], "ζ = 1/4*": [5, 5, 8, 13, 13, 20, 20, 23, 24, 24, 35, 42, 172, 172, 177, 177, 247, 252, 252, 255, 290, 290, 291, 291, 293, 293, 315, 346, 346, 346, 346, 361, 418, 421, 429, 431], "ζ = 1/2": [9, 9, 10, 10, 15, 16, 22, 22, 23, 23, 37, 40, 172, 172, 177, 177, 247, 252, 252, 255, 290, 290, 291, 291, 293, 293, 315, 346, 346, 346, 346, 361, 418, 421, 429, 431]}}, "density_of_states": {"bin_width_cm-1": 25, "percent_of_modes": [0, 2, 3, 4, 8, 12, 5, 4, 8, 5, 7, 5, 9, 14, 8, 2, 5, 0]}, "mean_frequency_cm-1": 240, "mean_frequency_by_element_cm-1": {"W": 171, "Mo": 243, "Se": 201, "S": 329}, "debye_temperature_of_the_mean_frequency_K": 460, "widest_gap_cm-1": 0, "zero_point_energy_meV_per_atom": 44.6, "vibrational_free_energy_meV_per_atom": {"50 K": 44, "100 K": 42, "200 K": 29, "298 K": 7, "600 K": -102, "1000 K": -305}, "vibrational_entropy_J_per_K_mol_atoms": {"50 K": 1.9, "100 K": 7.0, "200 K": 17.6, "298 K": 25.9, "600 K": 42.2, "1000 K": 54.7}, "isochoric_heat_capacity_J_per_K_mol_atoms": {"50 K": 4.1, "100 K": 11.1, "200 K": 19.2, "298 K": 22.0, "600 K": 24.2, "1000 K": 24.7}, "isochoric_specific_heat_at_298_K_J_per_g_K": 0.242, "mean_on_site_force_constant_N_per_m": {"W": 408, "Mo": 382, "Se": 208, "S": 216}, "rms_displacement_along_one_axis_at_298_K_Å": null, "rms_displacement_along_one_axis_at_0_K_Å": null, "rms_displacement_by_axis_at_298_K_Å": null}, "ground_state": {"method": "r²SCAN+rVV10", "program": "dft", "energy_above_hull_meV_per_atom": 14, "magnetic_order": "none"}, "notes_on_the_results": {"notes": ["The optical frequencies at Γ are without the shift of the longitudinal modes, which takes none above the highest.", "The zone's boundary is listed only where a wave doubles the cell. The softest mode there has 44% of its kinetic energy on W and 42% on Se, and moves the atoms mostly perpendicular to c.", "The spectrum has no gap wider than 6 cm⁻¹.", "A mode at Γ or on the zone's boundary is too soft, beside the calculation's noise, to be sure of its frequency or that it's real, so the displacements are unsettled and may be far off, and the sums at 50 to 200 K are less sure than the rest.", "The remaining notes are on the crystal's structure and ground state.", "The crystal's relaxation moved far from the starting structure.", "At its size, the gap in r²SCAN+rVV10 is typically 20 to 40% too narrow, by our tests, and can be under half the real one."]}, "run_times": {"this_property": ["r²SCAN+rVV10 single point, 169 runs: from 30 s (12 atoms, 384 k-points) to 7.3 min (48 atoms, 96 k-points) on 16 vCPUs (Intel Xeon), summing to 8.1 h.", "r²SCAN DFPT permittivity and Born charges with their ground state (12 atoms, 144 k-points, further k-points of its own for the field's response): 49 s on 16 vCPUs (Intel Xeon).", "phonopy, phonon spectrum and thermal properties from given force constants (12 atoms): 3 s on 4 vCPUs (AMD EPYC).", "phonopy, phonon density of states from given force constants (12 atoms): 2 s on 4 vCPUs (AMD EPYC).", "phonopy, phonon dispersion from given force constants (12 atoms): 2 s on 4 vCPUs (AMD EPYC).", "Together these used 130 vCPU-hours."]}}